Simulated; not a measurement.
{"material": "Ru₂B₃ on 3C-SiC(110)", "family": "contacts to silicon carbide", "design": {"semiconductor": "3C-SiC", "face": "(110)", "contact": "Ru2B3"}, "name": "Ru₂B₃ on 3C-SiC(110)", "semiconductor": "3C-SiC", "semiconductor_face": "(110)", "contact": "Ru2B3", "contact_structure": "relaxed from COD 1510952", "contact_space_group": "P6_3/mmc", "spin": "none, so any magnetic order is left out", "terminating_element": null, "segregated_element": null, "method": "Periodic cells of alternating semiconductor and contact, each with two interfaces and its own orientation of the contact, which takes the strain. The learned potential PET-MAD chose each cell's endings and arrangement. Our DFT code then relaxed all but the semiconductor's middle in r²SCAN (PAW, 480 eV). A barrier joins r²SCAN's Fermi level to the bulk's HSE06 band edges through the electrostatic potential in that middle, with spin–orbit coupling in the valence edge. It and the interface energy are means of the cell's two interfaces. The interface energy is against the bulk semiconductor and the strained contact, whose strain energy is the learned potential's, at the chemical potentials given, which are in the middle of any range that is left free, and against the pure element for any added atoms. That with no reservoir has each cell at the potentials that favour it least, of those that the two crystals allow. A relaxation has settled once its forces are under 0.12 eV/Å and the next step promises under 0.03 eV, or once they are under 0.35 eV/Å and two steps have gained under 0.03 eV.", "check_against_measurements": {"summary": "This method failed its comparison with measurements on such contacts. Against 8 published barriers of cleanly laid or reacted contacts on bare 6H-SiC, it was 0.39 eV off (root mean square), and 0.18 eV too high on average. Seven more, on oxygen-covered 3C-SiC, were 0.71 eV too low. Over all 15, the difference between two contacts was 0.51 eV off, which is worse than the 0.41 eV of predicting none, and had the right sign in only 12 of 23 pairs that differ by 0.2 eV or more. Most compounds, and interface energies, are unchecked. The calculated gaps are 0.11 to 0.14 eV under the measured ones in Hara's thesis (Kyoto University). So these values are this method's, and aren't known to be a real contact's.", "properties": {}}, "notes": ["every interface is clean and at 0 K; the search lets the outer 3 to 4 Å of each crystal mix, which for a reactive metal can take up most or all of the contact, as that may be only 11 Å thick", "the search is short and can miss the lowest arrangement, and the barriers have no image lowering or band bending", "the k-mesh is shifted to leave out the zone's centre, so states at a band's very edge aren't sampled; a negative barrier means that the Fermi level lies in the band, and its size is rough", "VASP supplied the band edges' small steps from the k-mesh to the true extrema, and the spin–orbit shift"], "electron_barrier_eV": 0.63, "hole_barrier_eV": 1.59, "hse06_band_gap_eV": 2.22, "interface_energy_J_per_m2": 2.48, "interface_energy_with_no_reservoir_J_per_m2": 2.76, "values_are": "means over the cells", "cells_without_a_result": 0, "barrier_standard_error_eV": 0.19, "barrier_standard_error_is": "from the 0.27 eV by which such a contact's cells usually scatter", "chemical_potentials_against_the_elements_eV": {"Si": -0.36, "C": -0.36, "Ru": -0.45, "B": -0.3}, "cells": [{"contact_face": "(0001)", "contact_strains_percent": [6.9, -5.0], "area_angstrom2": 67.0, "formula": "C70B74Ru54Si70", "electron_barrier_eV": 0.57, "hole_barrier_eV": 1.65, "interface_energy_J_per_m2": 2.38, "rough_electron_barriers_at_the_semiconductors_upper_and_lower_faces_from_the_field_in_its_middle_eV": [0.41, 0.73], "k_mesh": [4, 4, 1], "largest_force_eV_per_angstrom": 0.06, "relaxation_settled": true, "thickest_mixed_layer_angstrom": 0.0, "contact_atoms": 128, "contact_atoms_over_3.6_angstrom_from_the_semiconductors": 97, "structure_from_the_learned_potential": {"lattice_angstrom": [[-6.157, 4.354, 0.0], [-3.079, -8.707, 0.0], [-0.99, 3.614, 40.361]], "species": ["B", "B", "B", "B", "B", "B", "B", "B", "B", "B", "B", "B", "B", "B", "B", "B", "B", "B", "Ru", "Ru", "Ru", "Ru", "Ru", "Ru", "Ru", "Ru", "Ru", "B", "C", "C", "Si", "Si", "Si", "Si", "C", "C", "Si", "C", "Si", "Si", "C", "Si", "Si", "C", "C", "C", "C", "Si", "Si", "C", "Si", "C", "Si", "C", "Si", "C", "Si", "C", "Si", "C", "Si", "C", "Si", "C", "Si", "C", "Si", "C", "Si", "C", "Si", "C", "Si", "C", "Si", "C", "Si", "C", "Si", "C", "Si", "C", "Si", "C", "Si", "C", "Si", "C", "Si", "C", "Si", "C", "Si", "C", "Si", "C", "Si", "C", "Si", "C", "Si", "C", "Si", "C", "Si", "C", "Si", "C", "Si", "C", "Si", "C", "Si", "C", "Si", "C", "Si", "C", "Si", "C", "Si", "C", "Si", "C", "Si", "C", "Si", "C", "Si", "Si", "C", "Si", "C", "Si", "C", "Si", "C", "C", "C", "Si", "Si", "Si", "C", "C", "Si", "Si", "C", "C", "Si", "C", "C", "C", "Si", "C", "Si", "C", "Si", "Si", "Si", "Si", "C", "Si", "C", "Si", "C", "Si", "C", "C", "B", "Ru", "Ru", "Ru", "Ru", "Ru", "Ru", "Ru", "Ru", "Ru", "B", "B", "B", "B", "B", "B", "B", "B", "B", "B", "B", "B", "B", "B", "B", "B", "B", "B", "Ru", "Ru", "Ru", "Ru", "Ru", "Ru", "Ru", "Ru", "Ru", "B", "B", "B", "B", "B", "B", "B", "B", "B", "Ru", "Ru", "Ru", "Ru", "Ru", "Ru", "Ru", "Ru", "Ru", "B", "B", "B", "B", "B", "B", "B", "B", "B", "B", "B", "B", "B", "B", "B", "B", "B", "B", "Ru", "Ru", "Ru", "Ru", "Ru", "Ru", "Ru", "Ru", "Ru", "B", "B", "B", "B", "B", "B", "B", "B", "B", "Ru", "Ru", "Ru", "Ru", "Ru", "Ru", "Ru", "Ru", "Ru"], "cartesian_positions_angstrom": [[-1.928, 1.313, -12.754], [-4.665, 0.842, -12.708], [-8.429, -2.565, -12.691], [-6.372, 3.243, -12.698], [-6.725, -4.944, -12.68], [-4.002, -4.467, -12.659], [-2.969, -1.624, -12.666], [-5.714, -2.085, -12.655], [-7.405, 0.37, -12.653], [-3.153, 0.124, -11.939], [-5.217, -5.654, -11.912], [-3.487, -8.133, -11.917], [-2.46, -5.16, -11.886], [-5.869, -0.332, -11.888], [-4.837, 2.593, -11.902], [-1.413, -2.286, -11.869], [-4.236, -2.82, -11.825], [-6.947, -3.281, -11.824], [-1.892, 1.305, -10.631], [-8.524, -2.474, -10.582], [-6.343, 3.254, -10.569], [-4.662, 0.868, -10.565], [-7.362, 0.34, -10.543], [-2.967, -1.646, -10.543], [-6.674, -5.028, -10.543], [-3.942, -4.589, -10.527], [-5.79, -1.996, -10.527], [-3.088, 0.157, -9.383], [-3.121, -5.517, -8.553], [-6.162, -1.058, -8.486], [-1.508, -2.15, -8.448], [-4.629, 2.191, -8.421], [-4.698, -6.52, -8.409], [-4.607, -2.1, -8.411], [-6.206, -5.44, -8.423], [-6.164, 3.221, -8.396], [-7.654, -2.113, -8.376], [-3.062, -1.037, -8.365], [-3.08, -4.39, -7.013], [-6.142, 0.013, -6.971], [-4.609, -3.284, -6.964], [-3.089, -8.701, -6.959], [-6.172, -4.35, -6.962], [-1.556, -3.3, -6.958], [-7.704, -3.267, -6.919], [-4.62, -7.621, -6.881], [-4.614, 1.074, -6.88], [-3.071, 0.037, -6.84], [-4.618, -2.188, -5.395], [-6.157, -5.427, -5.389], [-4.622, 2.191, -5.378], [-6.155, -1.089, -5.408], [-1.536, -2.19, -5.399], [-3.079, -5.432, -5.411], [-4.617, -6.515, -5.376], [-3.077, -1.108, -5.366], [-7.699, -2.17, -5.385], [-6.163, 3.27, -5.391], [-3.079, 0.0, -3.848], [-4.618, -3.265, -3.848], [-6.157, -4.354, -3.848], [-4.618, 1.088, -3.848], [0.0, 0.0, -3.848], [-1.539, -3.265, -3.848], [-3.079, -4.354, -3.848], [-1.539, 1.088, -3.848], [-6.157, 0.0, -3.848], [-7.696, -3.265, -3.848], [-4.618, -6.531, -2.309], [-3.079, -1.088, -2.309], [-4.618, -2.177, -2.309], [-6.157, -5.442, -2.309], [-7.696, -2.177, -2.309], [-6.157, 3.265, -2.309], [-1.539, -2.177, -2.309], [-3.079, -5.442, -2.309], [-4.618, 2.177, -2.309], [-6.157, -1.088, -2.309], [-3.079, -4.354, -0.77], [-1.539, 1.088, -0.77], [-3.079, 0.0, -0.77], [-4.618, -3.265, -0.77], [-6.157, 0.0, -0.77], [-7.696, -3.265, -0.77], [0.0, 0.0, -0.77], [-1.539, -3.265, -0.77], [-6.157, -4.354, -0.77], [-4.618, 1.088, -0.77], [-1.539, -2.177, 0.77], [-3.079, -5.442, 0.77], [-4.618, -6.531, 0.77], [-3.079, -1.088, 0.77], [-4.618, 2.177, 0.77], [-6.157, -1.088, 0.77], [-7.696, -2.177, 0.77], [-6.157, 3.265, 0.77], [-4.618, -2.177, 0.77], [-6.157, -5.442, 0.77], [0.0, 0.0, 2.309], [-1.539, -3.265, 2.309], [-3.079, -4.354, 2.309], [-1.539, 1.088, 2.309], [-6.157, -4.354, 2.309], [-4.618, 1.088, 2.309], [-6.157, 0.0, 2.309], [-7.696, -3.265, 2.309], [-3.079, 0.0, 2.309], [-4.618, -3.265, 2.309], [-7.696, -2.177, 3.848], [-6.157, 3.265, 3.848], [-1.539, -2.177, 3.848], [-3.079, -5.442, 3.848], [-4.618, -2.177, 3.848], [-6.157, -5.442, 3.848], [-4.618, 2.177, 3.848], [-6.157, -1.088, 3.848], [-4.618, -6.531, 3.848], [-3.079, -1.088, 3.848], [-6.157, -0.003, 5.391], [-7.696, -3.263, 5.395], [-0.0, 0.001, 5.387], [-1.538, -3.267, 5.391], [-3.078, -0.002, 5.387], [-4.617, -3.266, 5.392], [-6.157, -4.352, 5.386], [-4.618, 1.086, 5.386], [-3.078, -4.355, 5.391], [-1.54, 1.089, 5.389], [-4.62, 2.176, 6.922], [-4.619, -6.532, 6.932], [-6.159, -5.443, 6.922], [-1.538, -2.181, 6.934], [-3.077, -1.093, 6.924], [-4.614, -2.18, 6.938], [-6.157, 3.267, 6.926], [-7.696, -2.177, 6.944], [-3.079, -5.445, 6.934], [-6.155, -1.092, 6.937], [-4.62, 1.084, 8.461], [-6.154, -4.351, 8.453], [-3.079, -0.002, 8.457], [-3.079, -8.699, 8.46], [-4.622, -7.619, 8.472], [-1.538, -3.271, 8.479], [-6.159, -0.006, 8.476], [-3.076, -4.366, 8.477], [-4.616, -3.27, 8.486], [-7.692, -3.258, 8.499], [-4.627, 2.198, 9.974], [-3.091, -1.118, 9.975], [-6.154, 3.258, 9.983], [-6.157, -5.454, 9.984], [-1.54, -2.165, 10.024], [-3.081, -5.484, 10.023], [-4.628, -6.553, 10.042], [-6.147, -1.106, 10.039], [-4.612, -2.184, 10.046], [-7.694, -2.192, 10.078], [-6.133, -4.286, 11.426], [-3.078, -4.3, 11.468], [-1.552, -3.263, 11.484], [-3.08, -0.031, 11.487], [-4.572, 1.14, 11.501], [-3.094, -8.7, 11.5], [-1.562, 1.02, 11.503], [-6.194, 0.063, 11.51], [-4.608, -3.262, 11.553], [-7.723, -3.276, 11.622], [-4.087, 2.131, 12.703], [-7.308, -4.626, 13.48], [-4.492, -4.318, 13.559], [-3.467, -1.651, 13.56], [-2.287, 1.257, 13.57], [-1.732, -3.896, 13.584], [-2.735, -6.758, 13.566], [-6.192, -2.053, 13.592], [-0.728, -1.248, 13.598], [-5.168, 0.668, 13.638], [-3.923, 2.11, 14.738], [-4.288, -6.122, 14.856], [-7.698, -1.303, 14.876], [-2.243, -0.437, 14.871], [-8.847, -4.222, 14.866], [-4.944, -0.955, 14.924], [-3.237, -3.308, 14.945], [-6.017, -3.738, 14.927], [-6.63, 1.494, 14.951], [-7.262, -4.948, 15.616], [-2.797, -6.851, 15.657], [-2.446, 1.355, 15.668], [-3.437, -1.602, 15.69], [-6.211, -2.049, 15.691], [-4.501, -4.484, 15.691], [-0.716, -1.122, 15.693], [-1.74, -4.013, 15.724], [-5.137, 0.808, 15.724], [-2.236, -0.429, 17.071], [-4.959, -0.941, 17.098], [-4.29, -6.223, 17.076], [-3.943, 2.014, 17.05], [-6.668, 1.491, 17.103], [-3.255, -3.347, 17.1], [-6.008, -3.821, 17.076], [-8.745, -4.283, 17.052], [-7.705, -1.405, 17.084], [-0.732, -1.073, 18.477], [-3.457, -1.57, 18.494], [-2.794, -6.887, 18.482], [-2.454, 1.345, 18.469], [-5.16, 0.85, 18.484], [-1.752, -3.997, 18.502], [-4.504, -4.476, 18.492], [-7.246, -4.947, 18.473], [-6.207, -2.062, 18.493], [-2.233, -0.426, 19.896], [-4.968, -0.917, 19.902], [-4.289, -6.239, 19.895], [-3.944, 1.991, 19.889], [-6.676, 1.506, 19.903], [-3.258, -3.337, 19.904], [-5.999, -3.822, 19.897], [-8.735, -4.3, 19.89], [-7.707, -1.405, 19.9], [-0.726, -1.098, 21.291], [-3.46, -1.582, 21.295], [-2.781, -6.902, 21.293], [-2.437, 1.322, 21.292], [-5.171, 0.836, 21.294], [-1.749, -4.0, 21.296], [-4.489, -4.485, 21.293], [-7.228, -4.967, 21.291], [-6.198, -2.066, 21.295], [-2.24, -0.395, 22.064], [-4.976, -0.879, 22.066], [-4.295, -6.2, 22.064], [-3.951, 2.024, 22.063], [-6.686, 1.541, 22.067], [-3.267, -3.297, 22.067], [-6.005, -3.782, 22.065], [-8.742, -4.265, 22.063], [-7.714, -1.362, 22.065], [-0.736, -1.062, 23.464], [-3.47, -1.54, 23.467], [-2.787, -6.866, 23.46], [-2.446, 1.354, 23.464], [-5.182, 0.875, 23.47], [-1.761, -3.958, 23.467], [-4.497, -4.447, 23.458], [-7.235, -4.936, 23.459], [-6.207, -2.024, 23.463], [-2.231, -0.409, 24.88], [-4.963, -0.881, 24.878], [-4.286, -6.217, 24.87], [-3.944, 1.999, 24.877], [-6.679, 1.532, 24.881], [-3.257, -3.296, 24.874], [-6.0, -3.787, 24.866], [-8.737, -4.279, 24.869], [-7.705, -1.362, 24.869], [-0.738, -1.064, 26.29], [-3.471, -1.526, 26.3], [-2.778, -6.863, 26.27], [-2.446, 1.343, 26.29], [-5.193, 0.873, 26.302], [-1.766, -3.949, 26.291], [-4.492, -4.451, 26.254], [-7.237, -4.952, 26.262], [-6.206, -2.001, 26.274]]}, "structure_relaxed_in_r2scan": {"lattice_angstrom": [[-6.157, 4.354, 0.0], [-3.079, -8.707, 0.0], [-1.089, 3.56, 40.279]], "species": ["B", "B", "B", "B", "B", "B", "B", "B", "B", "B", "B", "B", "B", "B", "B", "B", "B", "B", "Ru", "Ru", "Ru", "Ru", "Ru", "Ru", "Ru", "Ru", "Ru", "B", "C", "C", "Si", "Si", "Si", "Si", "C", "C", "Si", "C", "Si", "Si", "C", "Si", "Si", "C", "C", "C", "C", "Si", "Si", "C", "Si", "C", "Si", "C", "Si", "C", "Si", "C", "Si", "C", "Si", "C", "Si", "C", "Si", "C", "Si", "C", "Si", "C", "Si", "C", "Si", "C", "Si", "C", "Si", "C", "Si", "C", "Si", "C", "Si", "C", "Si", "C", "Si", "C", "Si", "C", "Si", "C", "Si", "C", "Si", "C", "Si", "C", "Si", "C", "Si", "C", "Si", "C", "Si", "C", "Si", "C", "Si", "C", "Si", "C", "Si", "C", "Si", "C", "Si", "C", "Si", "C", "Si", "C", "Si", "C", "Si", "C", "Si", "C", "Si", "Si", "C", "Si", "C", "Si", "C", "Si", "C", "C", "C", "Si", "Si", "Si", "C", "C", "Si", "Si", "C", "C", "Si", "C", "C", "C", "Si", "C", "Si", "C", "Si", "Si", "Si", "Si", "C", "Si", "C", "Si", "C", "Si", "C", "C", "B", "Ru", "Ru", "Ru", "Ru", "Ru", "Ru", "Ru", "Ru", "Ru", "B", "B", "B", "B", "B", "B", "B", "B", "B", "B", "B", "B", "B", "B", "B", "B", "B", "B", "Ru", "Ru", "Ru", "Ru", "Ru", "Ru", "Ru", "Ru", "Ru", "B", "B", "B", "B", "B", "B", "B", "B", "B", "Ru", "Ru", "Ru", "Ru", "Ru", "Ru", "Ru", "Ru", "Ru", "B", "B", "B", "B", "B", "B", "B", "B", "B", "B", "B", "B", "B", "B", "B", "B", "B", "B", "Ru", "Ru", "Ru", "Ru", "Ru", "Ru", "Ru", "Ru", "Ru", "B", "B", "B", "B", "B", "B", "B", "B", "B", "Ru", "Ru", "Ru", "Ru", "Ru", "Ru", "Ru", "Ru", "Ru"], "cartesian_positions_angstrom": [[-1.846, 1.363, -12.775], [-4.595, 0.889, -12.749], [-8.353, -2.526, -12.687], [-6.302, 3.288, -12.709], [-6.65, -4.908, -12.692], [-3.927, -4.415, -12.672], [-2.893, -1.578, -12.683], [-5.636, -2.039, -12.664], [-7.321, 0.418, -12.657], [-3.081, 0.164, -11.97], [-5.132, -5.61, -11.913], [-3.419, -8.099, -11.914], [-2.371, -5.087, -11.89], [-5.761, -0.263, -11.909], [-4.767, 2.647, -11.914], [-1.342, -2.246, -11.859], [-4.15, -2.772, -11.844], [-6.867, -3.263, -11.813], [-1.846, 1.325, -10.645], [-8.5, -2.392, -10.562], [-6.271, 3.279, -10.561], [-4.558, 0.928, -10.604], [-7.224, 0.299, -10.499], [-2.916, -1.549, -10.534], [-6.581, -5.014, -10.53], [-3.849, -4.521, -10.532], [-5.736, -1.958, -10.531], [-3.056, 0.243, -9.323], [-3.148, -5.512, -8.586], [-6.193, -1.024, -8.522], [-1.484, -2.14, -8.442], [-4.591, 2.168, -8.421], [-4.723, -6.524, -8.412], [-4.595, -2.088, -8.428], [-6.207, -5.435, -8.388], [-6.133, 3.204, -8.397], [-7.662, -2.094, -8.362], [-3.046, -1.035, -8.379], [-3.078, -4.385, -7.01], [-6.136, 0.013, -6.956], [-4.606, -3.262, -6.97], [-3.079, -8.706, -6.96], [-6.171, -4.334, -6.959], [-1.553, -3.3, -6.954], [-7.704, -3.249, -6.921], [-4.614, -7.626, -6.881], [-4.608, 1.064, -6.871], [-3.062, 0.028, -6.829], [-4.615, -2.183, -5.391], [-6.154, -5.422, -5.389], [-4.616, 2.19, -5.38], [-6.156, -1.091, -5.406], [-1.533, -2.186, -5.394], [-3.081, -5.429, -5.411], [-4.616, -6.518, -5.38], [-3.074, -1.111, -5.365], [-7.701, -2.166, -5.383], [-6.157, 3.267, -5.394], [-3.079, 0.0, -3.848], [-4.618, -3.265, -3.848], [-6.157, -4.354, -3.848], [-4.618, 1.088, -3.848], [0.0, 0.0, -3.848], [-1.539, -3.265, -3.848], [-3.079, -4.354, -3.848], [-1.539, 1.088, -3.848], [-6.157, 0.0, -3.848], [-7.696, -3.265, -3.848], [-4.618, -6.531, -2.309], [-3.079, -1.088, -2.309], [-4.618, -2.177, -2.309], [-6.157, -5.442, -2.309], [-7.696, -2.177, -2.309], [-6.157, 3.265, -2.309], [-1.539, -2.177, -2.309], [-3.079, -5.442, -2.309], [-4.618, 2.177, -2.309], [-6.157, -1.088, -2.309], [-3.079, -4.354, -0.77], [-1.539, 1.088, -0.77], [-3.079, 0.0, -0.77], [-4.618, -3.265, -0.77], [-6.157, 0.0, -0.77], [-7.696, -3.265, -0.77], [0.0, 0.0, -0.77], [-1.539, -3.265, -0.77], [-6.157, -4.354, -0.77], [-4.618, 1.088, -0.77], [-1.539, -2.177, 0.77], [-3.079, -5.442, 0.77], [-4.618, -6.531, 0.77], [-3.079, -1.088, 0.77], [-4.618, 2.177, 0.77], [-6.157, -1.088, 0.77], [-7.696, -2.177, 0.77], [-6.157, 3.265, 0.77], [-4.618, -2.177, 0.77], [-6.157, -5.442, 0.77], [0.0, 0.0, 2.309], [-1.539, -3.265, 2.309], [-3.079, -4.354, 2.309], [-1.539, 1.088, 2.309], [-6.157, -4.354, 2.309], [-4.618, 1.088, 2.309], [-6.157, 0.0, 2.309], [-7.696, -3.265, 2.309], [-3.079, 0.0, 2.309], [-4.618, -3.265, 2.309], [-7.696, -2.177, 3.848], [-6.157, 3.265, 3.848], [-1.539, -2.177, 3.848], [-3.079, -5.442, 3.848], [-4.618, -2.177, 3.848], [-6.157, -5.442, 3.848], [-4.618, 2.177, 3.848], [-6.157, -1.088, 3.848], [-4.618, -6.531, 3.848], [-3.079, -1.088, 3.848], [-6.154, -0.002, 5.39], [-7.696, -3.264, 5.395], [-0.001, 0.003, 5.386], [-1.535, -3.267, 5.391], [-3.076, -0.0, 5.384], [-4.615, -3.267, 5.391], [-6.156, -4.352, 5.385], [-4.616, 1.088, 5.389], [-3.075, -4.354, 5.39], [-1.54, 1.091, 5.389], [-4.618, 2.178, 6.925], [-4.616, -6.529, 6.929], [-6.158, -5.443, 6.921], [-1.534, -2.178, 6.93], [-3.072, -1.091, 6.918], [-4.61, -2.178, 6.932], [-6.154, 3.268, 6.924], [-7.693, -2.175, 6.94], [-3.075, -5.443, 6.934], [-6.152, -1.093, 6.935], [-4.613, 1.08, 8.463], [-6.154, -4.349, 8.449], [-3.07, -0.0, 8.453], [-3.073, -8.694, 8.459], [-4.612, -7.612, 8.467], [-1.535, -3.274, 8.474], [-6.155, -0.003, 8.47], [-3.074, -4.358, 8.474], [-4.619, -3.273, 8.477], [-7.688, -3.252, 8.496], [-4.624, 2.193, 9.975], [-3.088, -1.13, 9.948], [-6.148, 3.256, 9.974], [-6.154, -5.446, 9.978], [-1.538, -2.163, 10.004], [-3.071, -5.456, 10.038], [-4.626, -6.544, 10.038], [-6.148, -1.098, 10.041], [-4.608, -2.188, 10.03], [-7.691, -2.187, 10.076], [-6.141, -4.284, 11.421], [-3.069, -4.262, 11.488], [-1.524, -3.188, 11.535], [-3.093, -0.071, 11.488], [-4.55, 1.133, 11.504], [-3.123, -8.706, 11.503], [-1.584, 1.002, 11.464], [-6.174, 0.093, 11.495], [-4.63, -3.242, 11.569], [-7.736, -3.284, 11.633], [-4.033, 2.098, 12.726], [-7.345, -4.632, 13.458], [-4.536, -4.351, 13.518], [-3.471, -1.563, 13.556], [-2.232, 1.292, 13.531], [-1.764, -3.954, 13.571], [-2.728, -6.762, 13.555], [-6.215, -2.072, 13.565], [-0.808, -1.314, 13.522], [-5.223, 0.671, 13.613], [-3.921, 2.097, 14.706], [-4.285, -6.117, 14.862], [-7.717, -1.326, 14.888], [-2.264, -0.405, 14.854], [-8.906, -4.225, 14.832], [-4.976, -0.961, 14.917], [-3.278, -3.28, 14.915], [-6.033, -3.746, 14.915], [-6.655, 1.474, 14.934], [-7.279, -4.968, 15.596], [-2.815, -6.868, 15.653], [-2.452, 1.356, 15.657], [-3.462, -1.605, 15.689], [-6.227, -2.066, 15.684], [-4.515, -4.492, 15.662], [-0.746, -1.125, 15.659], [-1.783, -4.033, 15.704], [-5.163, 0.79, 15.715], [-2.26, -0.403, 17.036], [-4.988, -0.931, 17.074], [-4.313, -6.212, 17.056], [-3.967, 2.028, 17.007], [-6.702, 1.512, 17.066], [-3.287, -3.34, 17.077], [-6.033, -3.826, 17.047], [-8.771, -4.287, 17.014], [-7.731, -1.405, 17.067], [-0.75, -1.098, 18.44], [-3.468, -1.595, 18.451], [-2.807, -6.915, 18.447], [-2.467, 1.326, 18.437], [-5.176, 0.829, 18.432], [-1.772, -4.02, 18.457], [-4.513, -4.495, 18.462], [-7.26, -4.972, 18.439], [-6.221, -2.089, 18.457], [-2.26, -0.422, 19.847], [-4.993, -0.908, 19.858], [-4.312, -6.229, 19.85], [-3.97, 1.996, 19.836], [-6.702, 1.513, 19.854], [-3.283, -3.321, 19.863], [-6.024, -3.81, 19.85], [-8.762, -4.296, 19.838], [-7.731, -1.389, 19.856], [-0.748, -1.108, 21.228], [-3.484, -1.588, 21.238], [-2.798, -6.912, 21.225], [-2.458, 1.315, 21.227], [-5.193, 0.828, 21.23], [-1.77, -4.007, 21.237], [-4.508, -4.492, 21.228], [-7.246, -4.977, 21.221], [-6.218, -2.073, 21.232], [-2.266, -0.399, 22.025], [-5.002, -0.882, 22.032], [-4.315, -6.205, 22.024], [-3.975, 2.019, 22.018], [-6.71, 1.536, 22.03], [-3.29, -3.303, 22.036], [-6.028, -3.787, 22.024], [-8.764, -4.272, 22.016], [-7.737, -1.368, 22.031], [-0.754, -1.08, 23.401], [-3.49, -1.564, 23.413], [-2.804, -6.894, 23.397], [-2.462, 1.336, 23.403], [-5.197, 0.856, 23.408], [-1.776, -3.984, 23.413], [-4.515, -4.473, 23.398], [-7.253, -4.957, 23.391], [-6.224, -2.051, 23.404], [-2.266, -0.402, 24.807], [-4.994, -0.875, 24.808], [-4.316, -6.214, 24.804], [-3.972, 2.007, 24.808], [-6.712, 1.538, 24.808], [-3.288, -3.294, 24.806], [-6.026, -3.784, 24.802], [-8.77, -4.278, 24.798], [-7.737, -1.36, 24.802], [-0.758, -1.088, 26.203], [-3.487, -1.556, 26.229], [-2.796, -6.893, 26.183], [-2.461, 1.321, 26.211], [-5.208, 0.85, 26.217], [-1.78, -3.977, 26.223], [-4.504, -4.477, 26.179], [-7.255, -4.972, 26.175], [-6.22, -2.031, 26.196]]}}, {"contact_face": "(0001)", "contact_strains_percent": [6.9, -5.0], "area_angstrom2": 67.0, "formula": "C70B99Ru72Si70", "electron_barrier_eV": 0.69, "hole_barrier_eV": 1.53, "interface_energy_J_per_m2": 2.58, "k_mesh": [6, 2, 1], "largest_force_eV_per_angstrom": 0.088, "relaxation_settled": true, "thickest_mixed_layer_angstrom": 0.0, "contact_atoms": 171, "contact_atoms_over_3.6_angstrom_from_the_semiconductors": 143, "structure_from_the_learned_potential": {"lattice_angstrom": [[3.079, 4.354, 0.0], [-9.236, 8.707, 0.0], [-1.887, 3.621, 46.623]], "species": ["B", "B", "B", "B", "B", "B", "B", "B", "B", "B", "B", "B", "B", "B", "B", "B", "B", "B", "Ru", "Ru", "Ru", "Ru", "Ru", "Ru", "Ru", "Ru", "Ru", "C", "C", "C", "Si", "Si", "Si", "C", "C", "Si", "Si", "Si", "Si", "Si", "C", "C", "C", "C", "Si", "Si", "C", "Si", "C", "Si", "C", "Si", "C", "Si", "C", "Si", "C", "Si", "C", "Si", "C", "Si", "C", "Si", "C", "Si", "C", "Si", "C", "Si", "C", "Si", "C", "Si", "C", "Si", "C", "Si", "C", "Si", "C", "Si", "C", "Si", "C", "Si", "C", "Si", "C", "Si", "C", "Si", "C", "Si", "C", "Si", "C", "Si", "C", "Si", "C", "Si", "C", "Si", "C", "Si", "C", "Si", "C", "Si", "C", "Si", "C", "Si", "C", "Si", "C", "Si", "C", "Si", "C", "Si", "C", "Si", "C", "Si", "C", "Si", "Si", "C", "C", "Si", "C", "C", "C", "Si", "Si", "Si", "C", "C", "Si", "Si", "Si", "C", "Si", "C", "C", "C", "Si", "C", "Si", "C", "C", "C", "Si", "Si", "Si", "Si", "Si", "C", "C", "Si", "Si", "Si", "C", "C", "C", "Ru", "Ru", "Ru", "Ru", "Ru", "Ru", "Ru", "Ru", "Ru", "B", "B", "B", "B", "B", "B", "B", "B", "B", "B", "B", "B", "B", "B", "B", "B", "B", "B", "Ru", "Ru", "Ru", "Ru", "Ru", "Ru", "Ru", "Ru", "Ru", "B", "B", "B", "B", "B", "B", "B", "B", "B", "Ru", "Ru", "Ru", "Ru", "Ru", "Ru", "Ru", "Ru", "Ru", "B", "B", "B", "B", "B", "B", "B", "B", "B", "B", "B", "B", "B", "B", "B", "B", "B", "B", "Ru", "Ru", "Ru", "Ru", "Ru", "Ru", "Ru", "Ru", "Ru", "B", "B", "B", "B", "B", "B", "B", "B", "B", "Ru", "Ru", "Ru", "Ru", "Ru", "Ru", "Ru", "Ru", "Ru", "B", "B", "B", "B", "B", "B", "B", "B", "B", "B", "B", "B", "B", "B", "B", "B", "B", "B", "Ru", "Ru", "Ru", "Ru", "Ru", "Ru", "Ru", "Ru", "Ru", "B", "B", "B", "B", "B", "B", "B", "B", "B", "Ru", "Ru", "Ru", "Ru", "Ru", "Ru", "Ru", "Ru", "Ru"], "cartesian_positions_angstrom": [[-4.081, 6.453, -12.634], [-2.062, 2.053, -12.638], [0.657, 3.474, -12.615], [-1.692, 5.002, -12.621], [-1.357, 7.934, -12.618], [-6.499, 7.892, -12.586], [-3.749, 9.36, -12.556], [-6.161, 10.758, -12.538], [0.332, 0.583, -12.532], [-2.712, 3.648, -11.853], [0.01, 5.006, -11.825], [-2.319, 6.547, -11.825], [-4.788, 7.965, -11.8], [-5.094, 5.112, -11.784], [-0.386, 2.059, -11.769], [2.298, 3.557, -11.756], [-4.41, 10.85, -11.75], [-7.187, 9.378, -11.716], [-4.005, 6.484, -10.546], [-2.173, 2.099, -10.533], [-1.258, 7.979, -10.517], [0.538, 3.433, -10.498], [-1.651, 5.032, -10.502], [-6.417, 7.884, -10.466], [-3.714, 9.267, -10.436], [0.288, 0.492, -10.409], [-6.168, 10.842, -10.408], [-3.112, 7.638, -8.555], [-3.079, 3.172, -8.544], [-6.122, 12.009, -8.496], [-1.583, 6.499, -8.471], [-4.6, 10.91, -8.411], [1.547, 2.258, -8.387], [0.05, 3.304, -8.368], [-6.198, 7.621, -8.344], [-1.43, 2.249, -8.315], [-4.689, 6.638, -8.291], [-3.075, 4.318, -7.011], [-3.103, 8.695, -6.99], [-9.216, 8.71, -6.967], [-4.618, 5.39, -6.932], [-7.692, 9.804, -6.913], [-1.563, 5.426, -6.931], [-4.628, 9.779, -6.916], [0.016, 4.398, -6.924], [-6.172, 8.728, -6.908], [1.566, 5.44, -6.886], [-4.614, 10.885, -5.386], [-6.154, 7.615, -5.375], [-1.551, 6.531, -5.396], [-3.082, 3.263, -5.418], [-4.619, 6.518, -5.383], [-3.086, 7.618, -5.413], [-7.697, 10.901, -5.38], [-6.15, 11.98, -5.403], [-1.53, 2.192, -5.367], [0.001, 3.285, -5.38], [-6.157, 8.708, -3.848], [-4.618, 9.796, -3.848], [-3.079, 4.354, -3.848], [-1.539, 5.442, -3.848], [-3.079, 8.708, -3.848], [-4.618, 5.442, -3.848], [-9.236, 8.708, -3.848], [-7.696, 9.796, -3.848], [0.0, 4.354, -3.848], [1.539, 5.442, -3.848], [-4.618, 10.884, -2.309], [-6.157, 7.619, -2.309], [-1.539, 6.531, -2.309], [-3.079, 3.265, -2.309], [-4.618, 6.531, -2.309], [-3.079, 7.619, -2.309], [-7.696, 10.884, -2.309], [-6.157, 11.973, -2.309], [-1.539, 2.177, -2.309], [0.0, 3.265, -2.309], [-6.157, 8.708, -0.77], [-4.618, 9.796, -0.77], [-3.079, 4.354, -0.77], [-1.539, 5.442, -0.77], [-3.079, 8.708, -0.77], [-4.618, 5.442, -0.77], [-9.236, 8.708, -0.77], [-7.696, 9.796, -0.77], [0.0, 4.354, -0.77], [1.539, 5.442, -0.77], [-4.618, 10.884, 0.77], [-6.157, 7.619, 0.77], [-1.539, 6.531, 0.77], [-3.079, 3.265, 0.77], [-4.618, 6.531, 0.77], [-3.079, 7.619, 0.77], [-7.696, 10.884, 0.77], [-6.157, 11.973, 0.77], [-1.539, 2.177, 0.77], [0.0, 3.265, 0.77], [-6.157, 8.708, 2.309], [-4.618, 9.796, 2.309], [-3.079, 4.354, 2.309], [-1.539, 5.442, 2.309], [-3.079, 8.708, 2.309], [-4.618, 5.442, 2.309], [-9.236, 8.708, 2.309], [-7.696, 9.796, 2.309], [0.0, 4.354, 2.309], [1.539, 5.442, 2.309], [-4.618, 10.884, 3.848], [-6.157, 7.619, 3.848], [-1.539, 6.531, 3.848], [-3.079, 3.265, 3.848], [-4.618, 6.531, 3.848], [-3.079, 7.619, 3.848], [-7.696, 10.884, 3.848], [-6.157, 11.973, 3.848], [-1.539, 2.177, 3.848], [0.0, 3.265, 3.848], [-6.16, 8.707, 5.394], [-4.618, 9.796, 5.397], [-3.077, 4.356, 5.388], [-1.537, 5.444, 5.392], [-3.076, 8.712, 5.383], [-4.617, 5.446, 5.384], [-9.237, 8.702, 5.391], [-7.7, 9.793, 5.396], [0.001, 4.352, 5.389], [1.539, 5.439, 5.384], [-4.616, 6.542, 6.92], [-1.538, 2.172, 6.924], [-3.074, 7.626, 6.916], [-0.001, 3.261, 6.926], [-1.534, 6.534, 6.938], [-6.16, 11.96, 6.931], [-3.075, 3.27, 6.926], [-6.163, 7.621, 6.936], [1.533, 2.166, 6.949], [-4.62, 10.876, 6.952], [-3.063, 8.721, 8.445], [-4.614, 5.466, 8.453], [1.542, 5.432, 8.452], [-3.079, 4.371, 8.459], [3.074, 4.331, 8.467], [0.003, 4.35, 8.466], [-1.531, 5.449, 8.486], [-6.17, 8.704, 8.485], [-7.708, 9.786, 8.506], [-4.621, 9.786, 8.51], [-3.05, 7.616, 9.964], [-1.554, 2.192, 9.987], [-3.073, 3.269, 9.99], [-4.6, 6.572, 10.003], [-0.01, 3.244, 9.996], [-6.181, 7.598, 10.015], [-6.158, 11.913, 10.018], [-1.518, 6.531, 10.051], [1.513, 2.158, 10.082], [-4.614, 10.842, 10.102], [-0.071, 0.104, 11.374], [-2.966, 8.774, 11.398], [1.498, 5.441, 11.423], [-4.564, 5.477, 11.444], [-3.069, 4.428, 11.465], [0.017, 4.375, 11.493], [-6.199, 8.665, 11.557], [-1.505, 5.471, 11.578], [-4.618, 9.698, 11.634], [-7.727, 9.808, 11.649], [-1.253, 7.021, 13.49], [-1.552, 4.303, 13.491], [0.899, 2.726, 13.521], [1.275, 5.704, 13.549], [-6.278, 7.193, 13.584], [-4.082, 5.605, 13.58], [-5.883, 10.149, 13.599], [-3.72, 8.618, 13.614], [-8.628, 8.65, 13.631], [-2.574, 2.842, 14.8], [0.203, 4.313, 14.833], [-2.323, 5.73, 14.838], [-1.931, 8.584, 14.851], [-6.641, 11.634, 14.869], [-0.176, 1.428, 14.885], [-6.941, 8.713, 14.908], [-4.617, 7.174, 14.908], [-4.26, 10.168, 14.938], [-1.213, 7.107, 15.614], [-1.548, 4.221, 15.621], [0.862, 2.821, 15.64], [1.192, 5.708, 15.67], [-5.981, 10.1, 15.702], [-6.318, 7.169, 15.704], [-3.966, 5.644, 15.697], [-3.607, 8.574, 15.719], [-8.706, 8.62, 15.717], [-4.637, 7.161, 17.096], [-1.911, 8.594, 17.069], [-2.244, 5.704, 17.05], [-7.004, 8.658, 17.092], [-4.286, 10.099, 17.1], [-0.178, 1.403, 17.077], [-6.689, 11.564, 17.082], [-2.599, 2.817, 17.047], [0.15, 4.281, 17.049], [-3.597, 8.605, 18.489], [-3.937, 5.682, 18.476], [-1.208, 7.134, 18.464], [-5.986, 10.085, 18.487], [-6.328, 7.17, 18.494], [0.846, 2.82, 18.47], [-8.721, 8.63, 18.477], [-1.55, 4.24, 18.452], [1.188, 5.709, 18.454], [-4.632, 7.177, 19.895], [-1.899, 8.621, 19.884], [-2.244, 5.716, 19.877], [-7.025, 8.645, 19.896], [-4.289, 10.09, 19.899], [-0.189, 1.385, 19.888], [-6.685, 11.549, 19.892], [-2.587, 2.819, 19.875], [0.15, 4.28, 19.876], [-3.596, 8.595, 21.283], [-3.939, 5.686, 21.279], [-1.204, 7.135, 21.274], [-5.989, 10.056, 21.284], [-6.33, 7.15, 21.285], [0.85, 2.794, 21.276], [-8.726, 8.604, 21.281], [-1.547, 4.234, 21.272], [1.191, 5.69, 21.273], [-4.621, 7.205, 22.06], [-1.886, 8.652, 22.055], [-2.23, 5.749, 22.051], [-7.016, 8.666, 22.062], [-4.279, 10.113, 22.062], [-0.178, 1.408, 22.057], [-6.676, 11.569, 22.06], [-2.574, 2.849, 22.051], [0.163, 4.306, 22.052], [-3.585, 8.621, 23.45], [-3.928, 5.714, 23.448], [-1.193, 7.164, 23.446], [-5.979, 10.079, 23.453], [-6.32, 7.174, 23.452], [0.86, 2.819, 23.45], [-8.716, 8.627, 23.452], [-1.536, 4.262, 23.446], [1.2, 5.717, 23.448], [-4.618, 7.195, 24.851], [-1.882, 8.642, 24.851], [-2.225, 5.738, 24.851], [-7.014, 8.654, 24.854], [-4.276, 10.102, 24.852], [-0.175, 1.394, 24.854], [-6.673, 11.556, 24.854], [-2.569, 2.837, 24.852], [0.166, 4.292, 24.853], [-3.583, 8.623, 26.255], [-3.926, 5.716, 26.255], [-1.191, 7.164, 26.257], [-5.978, 10.079, 26.257], [-6.32, 7.176, 26.256], [0.86, 2.817, 26.26], [-8.716, 8.626, 26.26], [-1.535, 4.261, 26.259], [1.202, 5.715, 26.26], [-4.618, 7.21, 27.644], [-1.883, 8.656, 27.646], [-2.226, 5.751, 27.65], [-7.014, 8.668, 27.648], [-4.276, 10.118, 27.645], [-0.176, 1.406, 27.655], [-6.674, 11.569, 27.65], [-2.57, 2.848, 27.654], [0.166, 4.304, 27.655], [-3.592, 8.6, 28.422], [-3.936, 5.691, 28.423], [-1.2, 7.137, 28.427], [-5.986, 10.056, 28.427], [-6.328, 7.154, 28.423], [0.852, 2.79, 28.434], [-8.725, 8.601, 28.432], [-1.544, 4.233, 28.432], [1.192, 5.687, 28.435], [-4.631, 7.186, 29.808], [-1.895, 8.626, 29.812], [-2.241, 5.718, 29.823], [-7.026, 8.647, 29.817], [-4.287, 10.096, 29.812], [-0.191, 1.379, 29.832], [-6.686, 11.545, 29.82], [-2.585, 2.814, 29.83], [0.151, 4.272, 29.833], [-3.591, 8.622, 31.211], [-3.938, 5.704, 31.216], [-1.2, 7.135, 31.228], [-5.984, 10.084, 31.228], [-6.326, 7.185, 31.219], [0.848, 2.808, 31.251], [-8.731, 8.628, 31.236], [-1.549, 4.233, 31.24], [1.187, 5.693, 31.252], [-4.627, 7.2, 32.609], [-1.899, 8.614, 32.612], [-2.251, 5.693, 32.638], [-7.029, 8.666, 32.627], [-4.266, 10.113, 32.617], [-0.192, 1.381, 32.66], [-6.675, 11.566, 32.632], [-2.585, 2.803, 32.658], [0.139, 4.27, 32.661]]}, "structure_relaxed_in_r2scan": {"lattice_angstrom": [[3.079, 4.354, 0.0], [-9.236, 8.707, 0.0], [-1.896, 3.586, 46.574]], "species": ["B", "B", "B", "B", "B", "B", "B", "B", "B", "B", "B", "B", "B", "B", "B", "B", "B", "B", "Ru", "Ru", "Ru", "Ru", "Ru", "Ru", "Ru", "Ru", "Ru", "C", "C", "C", "Si", "Si", "Si", "C", "C", "Si", "Si", "Si", "Si", "Si", "C", "C", "C", "C", "Si", "Si", "C", "Si", "C", "Si", "C", "Si", "C", "Si", "C", "Si", "C", "Si", "C", "Si", "C", "Si", "C", "Si", "C", "Si", "C", "Si", "C", "Si", "C", "Si", "C", "Si", "C", "Si", "C", "Si", "C", "Si", "C", "Si", "C", "Si", "C", "Si", "C", "Si", "C", "Si", "C", "Si", "C", "Si", "C", "Si", "C", "Si", "C", "Si", "C", "Si", "C", "Si", "C", "Si", "C", "Si", "C", "Si", "C", "Si", "C", "Si", "C", "Si", "C", "Si", "C", "Si", "C", "Si", "C", "Si", "C", "Si", "C", "Si", "Si", "C", "C", "Si", "C", "C", "C", "Si", "Si", "Si", "C", "C", "Si", "Si", "Si", "C", "Si", "C", "C", "C", "Si", "C", "Si", "C", "C", "C", "Si", "Si", "Si", "Si", "Si", "C", "C", "Si", "Si", "Si", "C", "C", "C", "Ru", "Ru", "Ru", "Ru", "Ru", "Ru", "Ru", "Ru", "Ru", "B", "B", "B", "B", "B", "B", "B", "B", "B", "B", "B", "B", "B", "B", "B", "B", "B", "B", "Ru", "Ru", "Ru", "Ru", "Ru", "Ru", "Ru", "Ru", "Ru", "B", "B", "B", "B", "B", "B", "B", "B", "B", "Ru", "Ru", "Ru", "Ru", "Ru", "Ru", "Ru", "Ru", "Ru", "B", "B", "B", "B", "B", "B", "B", "B", "B", "B", "B", "B", "B", "B", "B", "B", "B", "B", "Ru", "Ru", "Ru", "Ru", "Ru", "Ru", "Ru", "Ru", "Ru", "B", "B", "B", "B", "B", "B", "B", "B", "B", "Ru", "Ru", "Ru", "Ru", "Ru", "Ru", "Ru", "Ru", "Ru", "B", "B", "B", "B", "B", "B", "B", "B", "B", "B", "B", "B", "B", "B", "B", "B", "B", "B", "Ru", "Ru", "Ru", "Ru", "Ru", "Ru", "Ru", "Ru", "Ru", "B", "B", "B", "B", "B", "B", "B", "B", "B", "Ru", "Ru", "Ru", "Ru", "Ru", "Ru", "Ru", "Ru", "Ru"], "cartesian_positions_angstrom": [[-4.069, 6.483, -12.62], [-2.055, 2.072, -12.624], [0.66, 3.506, -12.616], [-1.679, 5.019, -12.646], [-1.322, 7.97, -12.63], [-6.492, 7.915, -12.582], [-3.736, 9.394, -12.558], [-6.152, 10.79, -12.533], [0.338, 0.625, -12.526], [-2.673, 3.704, -11.859], [0.014, 5.043, -11.832], [-2.268, 6.593, -11.858], [-4.797, 8.012, -11.792], [-5.072, 5.144, -11.781], [-0.38, 2.104, -11.76], [2.292, 3.616, -11.748], [-4.4, 10.877, -11.75], [-7.184, 9.406, -11.717], [-3.949, 6.583, -10.514], [-2.202, 2.124, -10.509], [-1.23, 8.006, -10.533], [0.527, 3.477, -10.492], [-1.654, 5.112, -10.52], [-6.437, 7.895, -10.448], [-3.696, 9.27, -10.418], [0.32, 0.562, -10.386], [-6.151, 10.889, -10.389], [-3.149, 7.629, -8.583], [-3.076, 3.181, -8.57], [-6.127, 12.011, -8.514], [-1.57, 6.49, -8.48], [-4.596, 10.91, -8.407], [1.523, 2.239, -8.399], [0.05, 3.307, -8.362], [-6.21, 7.62, -8.34], [-1.395, 2.225, -8.337], [-4.719, 6.609, -8.297], [-3.061, 4.306, -7.008], [-3.123, 8.672, -6.99], [-9.216, 8.702, -6.962], [-4.628, 5.365, -6.941], [-7.692, 9.803, -6.909], [-1.561, 5.432, -6.919], [-4.634, 9.778, -6.91], [0.018, 4.404, -6.919], [-6.177, 8.73, -6.903], [1.569, 5.444, -6.888], [-4.617, 10.886, -5.382], [-6.156, 7.611, -5.378], [-1.549, 6.529, -5.392], [-3.08, 3.259, -5.413], [-4.624, 6.51, -5.386], [-3.092, 7.608, -5.413], [-7.699, 10.901, -5.38], [-6.151, 11.976, -5.4], [-1.527, 2.193, -5.367], [0.003, 3.288, -5.38], [-6.157, 8.708, -3.848], [-4.618, 9.796, -3.848], [-3.079, 4.354, -3.848], [-1.539, 5.442, -3.848], [-3.079, 8.708, -3.848], [-4.618, 5.442, -3.848], [-9.236, 8.708, -3.848], [-7.696, 9.796, -3.848], [0.0, 4.354, -3.848], [1.539, 5.442, -3.848], [-4.618, 10.884, -2.309], [-6.157, 7.619, -2.309], [-1.539, 6.531, -2.309], [-3.079, 3.265, -2.309], [-4.618, 6.531, -2.309], [-3.079, 7.619, -2.309], [-7.696, 10.884, -2.309], [-6.157, 11.973, -2.309], [-1.539, 2.177, -2.309], [0.0, 3.265, -2.309], [-6.157, 8.708, -0.77], [-4.618, 9.796, -0.77], [-3.079, 4.354, -0.77], [-1.539, 5.442, -0.77], [-3.079, 8.708, -0.77], [-4.618, 5.442, -0.77], [-9.236, 8.708, -0.77], [-7.696, 9.796, -0.77], [0.0, 4.354, -0.77], [1.539, 5.442, -0.77], [-4.618, 10.884, 0.77], [-6.157, 7.619, 0.77], [-1.539, 6.531, 0.77], [-3.079, 3.265, 0.77], [-4.618, 6.531, 0.77], [-3.079, 7.619, 0.77], [-7.696, 10.884, 0.77], [-6.157, 11.973, 0.77], [-1.539, 2.177, 0.77], [0.0, 3.265, 0.77], [-6.157, 8.708, 2.309], [-4.618, 9.796, 2.309], [-3.079, 4.354, 2.309], [-1.539, 5.442, 2.309], [-3.079, 8.708, 2.309], [-4.618, 5.442, 2.309], [-9.236, 8.708, 2.309], [-7.696, 9.796, 2.309], [0.0, 4.354, 2.309], [1.539, 5.442, 2.309], [-4.618, 10.884, 3.848], [-6.157, 7.619, 3.848], [-1.539, 6.531, 3.848], [-3.079, 3.265, 3.848], [-4.618, 6.531, 3.848], [-3.079, 7.619, 3.848], [-7.696, 10.884, 3.848], [-6.157, 11.973, 3.848], [-1.539, 2.177, 3.848], [0.0, 3.265, 3.848], [-6.161, 8.704, 5.394], [-4.619, 9.793, 5.397], [-3.078, 4.354, 5.389], [-1.538, 5.442, 5.393], [-3.076, 8.71, 5.385], [-4.617, 5.445, 5.385], [-9.24, 8.698, 5.394], [-7.702, 9.789, 5.397], [-0.001, 4.349, 5.39], [1.538, 5.437, 5.386], [-4.616, 6.539, 6.922], [-1.54, 2.166, 6.927], [-3.074, 7.623, 6.919], [-0.003, 3.255, 6.929], [-1.536, 6.532, 6.937], [-6.165, 11.95, 6.936], [-3.076, 3.265, 6.929], [-6.164, 7.616, 6.934], [1.527, 2.158, 6.949], [-4.62, 10.871, 6.952], [-3.064, 8.719, 8.449], [-4.615, 5.465, 8.457], [1.538, 5.424, 8.46], [-3.082, 4.368, 8.462], [3.066, 4.316, 8.473], [-0.003, 4.346, 8.465], [-1.534, 5.442, 8.486], [-6.171, 8.696, 8.483], [-7.717, 9.77, 8.508], [-4.622, 9.778, 8.508], [-3.05, 7.615, 9.972], [-1.564, 2.19, 9.988], [-3.077, 3.267, 9.993], [-4.601, 6.573, 10.003], [-0.021, 3.237, 9.996], [-6.182, 7.598, 10.009], [-6.172, 11.883, 10.032], [-1.521, 6.518, 10.049], [1.49, 2.129, 10.083], [-4.604, 10.826, 10.102], [-0.108, 0.068, 11.388], [-2.937, 8.746, 11.426], [1.481, 5.434, 11.426], [-4.57, 5.475, 11.448], [-3.097, 4.408, 11.483], [0.017, 4.369, 11.492], [-6.192, 8.653, 11.573], [-1.513, 5.471, 11.603], [-4.619, 9.7, 11.664], [-7.771, 9.792, 11.676], [-1.228, 7.069, 13.476], [-1.54, 4.336, 13.478], [0.913, 2.714, 13.511], [1.25, 5.695, 13.539], [-6.283, 7.266, 13.611], [-4.099, 5.633, 13.582], [-5.856, 10.16, 13.626], [-3.75, 8.631, 13.599], [-8.582, 8.729, 13.609], [-2.576, 2.851, 14.808], [0.209, 4.321, 14.842], [-2.334, 5.769, 14.839], [-1.928, 8.611, 14.851], [-6.623, 11.648, 14.877], [-0.19, 1.454, 14.886], [-6.898, 8.745, 14.952], [-4.614, 7.197, 14.923], [-4.222, 10.208, 14.953], [-1.211, 7.131, 15.616], [-1.545, 4.234, 15.623], [0.871, 2.836, 15.651], [1.194, 5.712, 15.674], [-5.95, 10.119, 15.724], [-6.308, 7.17, 15.737], [-3.968, 5.658, 15.707], [-3.604, 8.577, 15.715], [-8.699, 8.632, 15.714], [-4.626, 7.184, 17.104], [-1.905, 8.62, 17.064], [-2.235, 5.736, 17.038], [-6.994, 8.683, 17.099], [-4.271, 10.115, 17.115], [-0.174, 1.431, 17.065], [-6.668, 11.594, 17.08], [-2.593, 2.842, 17.038], [0.157, 4.304, 17.046], [-3.599, 8.599, 18.501], [-3.931, 5.679, 18.474], [-1.2, 7.136, 18.467], [-5.977, 10.082, 18.492], [-6.329, 7.161, 18.502], [0.856, 2.821, 18.467], [-8.714, 8.632, 18.472], [-1.546, 4.242, 18.448], [1.193, 5.711, 18.45], [-4.628, 7.194, 19.886], [-1.892, 8.641, 19.873], [-2.235, 5.739, 19.863], [-7.018, 8.665, 19.891], [-4.282, 10.11, 19.897], [-0.178, 1.407, 19.874], [-6.676, 11.571, 19.883], [-2.577, 2.844, 19.862], [0.159, 4.302, 19.865], [-3.595, 8.602, 21.262], [-3.936, 5.695, 21.255], [-1.201, 7.145, 21.25], [-5.987, 10.065, 21.265], [-6.328, 7.159, 21.267], [0.853, 2.805, 21.253], [-8.724, 8.614, 21.26], [-1.543, 4.245, 21.247], [1.195, 5.701, 21.248], [-4.621, 7.218, 22.055], [-1.886, 8.667, 22.046], [-2.229, 5.764, 22.04], [-7.015, 8.678, 22.06], [-4.279, 10.126, 22.062], [-0.178, 1.42, 22.05], [-6.676, 11.582, 22.057], [-2.572, 2.863, 22.04], [0.164, 4.319, 22.043], [-3.587, 8.624, 23.435], [-3.929, 5.719, 23.432], [-1.195, 7.169, 23.429], [-5.984, 10.082, 23.439], [-6.323, 7.177, 23.439], [0.854, 2.822, 23.433], [-8.721, 8.63, 23.437], [-1.539, 4.267, 23.428], [1.195, 5.72, 23.43], [-4.622, 7.219, 24.835], [-1.886, 8.666, 24.831], [-2.23, 5.763, 24.832], [-7.021, 8.676, 24.837], [-4.282, 10.125, 24.835], [-0.183, 1.416, 24.837], [-6.681, 11.578, 24.839], [-2.574, 2.861, 24.835], [0.16, 4.315, 24.836], [-3.586, 8.625, 26.231], [-3.93, 5.718, 26.232], [-1.195, 7.166, 26.234], [-5.984, 10.079, 26.237], [-6.326, 7.176, 26.234], [0.854, 2.818, 26.241], [-8.722, 8.627, 26.24], [-1.54, 4.263, 26.238], [1.196, 5.716, 26.24], [-4.621, 7.219, 27.608], [-1.885, 8.664, 27.614], [-2.229, 5.759, 27.622], [-7.017, 8.676, 27.616], [-4.28, 10.125, 27.612], [-0.179, 1.414, 27.627], [-6.677, 11.577, 27.622], [-2.573, 2.857, 27.628], [0.163, 4.311, 27.628], [-3.593, 8.604, 28.404], [-3.938, 5.694, 28.406], [-1.201, 7.14, 28.412], [-5.988, 10.061, 28.412], [-6.33, 7.158, 28.407], [0.852, 2.794, 28.423], [-8.725, 8.606, 28.419], [-1.544, 4.237, 28.418], [1.192, 5.691, 28.422], [-4.626, 7.2, 29.773], [-1.892, 8.638, 29.782], [-2.236, 5.731, 29.794], [-7.019, 8.663, 29.788], [-4.283, 10.109, 29.78], [-0.185, 1.394, 29.805], [-6.679, 11.56, 29.797], [-2.579, 2.829, 29.805], [0.158, 4.289, 29.807], [-3.594, 8.602, 31.167], [-3.943, 5.686, 31.166], [-1.197, 7.12, 31.192], [-5.979, 10.075, 31.197], [-6.322, 7.17, 31.178], [0.849, 2.799, 31.218], [-8.723, 8.618, 31.203], [-1.545, 4.223, 31.2], [1.188, 5.683, 31.22], [-4.616, 7.2, 32.554], [-1.892, 8.622, 32.563], [-2.251, 5.703, 32.602], [-7.012, 8.681, 32.59], [-4.26, 10.123, 32.571], [-0.187, 1.39, 32.622], [-6.676, 11.578, 32.605], [-2.581, 2.82, 32.628], [0.14, 4.281, 32.628]]}}], "notes_on_the_results": {"notes": ["the search could add or remove atoms at the chemical potentials given, as if from a reservoir, and the interface energy includes what that gained; had the two crystals been their only source, with pure elements left over, the same cells would give 2.76 J/m², or less if those elements reacted in turn"]}, "run_times": ["structure search with the learned potential PET-MAD, 2 runs (268 to 311 atoms): 1,265 to 1,973 s each on 16 vCPUs (AMD EPYC, Intel Xeon).", "r²SCAN relaxation in our DFT code, 2 runs (268 to 311 atoms): 728 to 1,107 s each on 16 vCPUs (Intel Xeon).", "r²SCAN single point in our DFT code (268 atoms): 4,064 s on 16 vCPUs (Intel Xeon).", "r²SCAN single point in our DFT code (311 atoms): 155 s on 60 vCPUs (AMD EPYC)."]}